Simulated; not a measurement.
{"step": "Co(CH2CHCH2)(CO)3* → Co(CH2CHCH)(CO)3* + H*", "covered_by": "N(CH3)2*, 4 in the cell, or 2.7 a nm²", "face": "CoSi₂(111)", "about": "Part of a network of reactions for the thermal atomic layer deposition of CoSi2 on itself. The slab was cut from the crystal at rev-vdW-DF2's lattice (a = 5.349 Å), and is 10.7 Å thick, with its lowest 50% of atoms held and Si outermost. In rev-vdW-DF2 it had the lowest surface energy of 18 endings of 9 low-index faces that aren't polar, each in its smallest cell, at chemical potentials midway between those of the film's equilibria with its two neighbouring solids. In rev-vdW-DF2's tests of this slab with Cl, CO and an adatom, a finer k-mesh than the energies' moved an energy of adsorption by up to 0.02 eV (1.6%), a wider cell (where the site was the same) by 0.01 eV (1.2%), and more held layers by 0.09 eV (7.5%), where the percentages are of those energies' mean size.", "method": "Plane-wave PAW DFT in our DFT code. rev-vdW-DF2 made the structures and vibrations, from starts that learned potentials proposed, and r²SCAN+rVV10, optB88-vdW and RPBE are single points on those structures. optB88-vdW is close kin to rev-vdW-DF2, so their agreement shows little. RPBE has no dispersion, so it binds large fragments too weakly, to the slab and to each other. A star marks what is adsorbed. Energies are electronic, with no zero-point energy unless they say so. PET-MAD ran with D3 dispersion. The slab is Co48Si96, with its lowest 72 atoms held, in a cell of 1.49 nm² by 30 Å, with a dipole correction. Its k-mesh is 2×2 shifted for structures and 3×3 shifted for energies, which are extrapolated from a Gaussian smearing of 0.2 eV. Each energy had a search for lower electronic states. rev-vdW-DF2's also tested for a magnet, and the other methods have spin only where it found one. In a bond or a structure the slab's atoms are marked (s) and the layer's (l), and z is from the slab's highest atom under the layer alone. Atoms count as bonded within 1.22 times the sum of their covalent radii plus 0.1 Å, and hollows of different stacking aren't told apart. Wavenumbers are with the slab held still, so by the reduced mass the stretch of a bond to one of its atoms is too low, by up to about half where that atom is much the lighter. The layer is held still too, so the stretch of a heavy atom's bond to one of its light atoms can be several times too low. The layer's copies are spectators, and whatever the equation names is added to them. Every structure has that same count, which stay whole on the slab but are arranged anew, and its energy is taken against the layer alone, as its own search arranged it, which needn't be the lowest way. What is added can squeeze the spectators into the rest of a small cell, which can cost more than on a wide face at this coverage. Only a metal atom that is added, bare or in a complex, may bond to spectators, and not if one of its ligands is their like. Any other bond to one counts as another species, and so as another step. Whether such a layer would form, or last at a process's temperature, isn't tested here. Each reactant and product is at its lowest found, in a cell of its own with the whole layer. But Co(CH2CHCH2)(CO)3* was sought by landing the free molecule, so a lower form may lie behind a barrier. A path may pass through such a form, and the values still count from the given one.", "the_layer_alone_in_rev-vdW-DF2": {"copies_by_their_bonds": {"N to 1 Co and 1 Si": 4}}, "search": "The learned potential PET-MAD began 18 scans and 40 guesses with the bonds half made, tried tops in 80 further arrangements of the spectators, and refined the lowest. DFT tried 3 of its lowest paths, and a lower one may exist. Moves between sites, of the spectators too, are taken to be faster than the step.", "known_errors": ["Against 15 barriers of small molecules on Ru, Rh, Ir and NiAl, derived from measurements (three are those of functionals that match molecular beams, one of them RPBE), the mean absolute error was 0.41 eV (46% of the mean size) in rev-vdW-DF2, 0.50 (55%) in r²SCAN+rVV10, 0.35 (39%) in optB88-vdW and 0.16 (18%) in RPBE. On average rev-vdW-DF2 put the 7 from the gas 0.56 eV (77%) too low, the 5 splittings on the surface 0.29 eV (31%) too low and the 3 recombinations 0.28 eV (22%) too high. In rev-vdW-DF2, 29 differences between them of over 0.2 eV (0.87 on average) were 58% off, and 86% had the right sign. So rev-vdW-DF2 missed our pass mark (0.2 eV and 25%, with differences under 50% off and 85% right in sign). RPBE met it. Trends between faces are barely tested. No measured case had a halogen, a precursor or a large ligand, or was on Mo or a silicide.", "In all 26 whole reactions that were checked against tabulated enthalpies (of metal halides, carbonyls and RuO₄), all four methods put the way from the gaseous precursor to the film too far uphill, by a mean 1.6 to 1.9 eV a molecule (47% to 57% of the mean size). Their spread doesn't show this error, and how it's shared among the steps is unknown.", "That check is of clean faces. Among spectators only two values were checked, water's binding among O on Ru and CO's barrier to burning among O on Rh (with 0.44 of a layer, against the measured 0.5), and the mean absolute error was 0.18 eV (20% of the mean size) in rev-vdW-DF2, 0.33 (37%) in r²SCAN+rVV10, 0.18 (21%) in optB88-vdW and 0.27 (30%) in RPBE. These are too few for a pass.", "A lower arrangement may exist. A fragment that is no step's reactant has seldom had such a start.", "Of 161 random states and tops on covered faces, a search twice as long from another seed found one lower by over 0.1 eV for 29 (18%), by 1.12 eV at most, and only a higher one for 25. It found one for 1 of the 2 that had none.", "In 14 random cases with no spin in the narrower cells, VASP's r²SCAN+rVV10 gave the saddles' heights over their two ends within 0.008 eV of this program's on average (1.0% of their mean size), and 0.04 eV at worst."], "outcome": "The top is a saddle that was converged on DFT's forces, with a negative curvature along its mode. DFT relaxations from its two sides gave the structures before and after it. Those could stop at 0.05 eV/Å, so either may be a shelf and no true minimum.", "top_above_the_reactants_eV": {"covered": {"rev-vdW-DF2": 0.31, "r²SCAN+rVV10": 0.21, "optB88-vdW": 0.45, "RPBE": 1.04, "range": "0.83 eV, 165% of their mean size (0.24 eV without RPBE)"}, "clean": {"rev-vdW-DF2": -0.02, "r²SCAN+rVV10": -0.35, "optB88-vdW": 0.23, "RPBE": 0.8}}, "top_above_the_free_molecule_eV": {"covered": {"rev-vdW-DF2": -0.39, "r²SCAN+rVV10": -0.62, "optB88-vdW": -0.47, "RPBE": 1.62, "range": "2.24 eV, 289% of their mean size (0.23 eV without RPBE)", "signs": "differ, but only by RPBE's"}, "clean": {"rev-vdW-DF2": -0.58, "r²SCAN+rVV10": -0.97, "optB88-vdW": -0.45, "RPBE": 1.09}}, "rise_of_the_top_from_the_clean_face_eV": {"rev-vdW-DF2": 0.19, "r²SCAN+rVV10": 0.35, "optB88-vdW": -0.02, "RPBE": 0.53, "range": "0.55 eV, 202% of their mean size (0.37 eV without RPBE)", "signs": "too near zero to tell"}, "rates": {"about": "By transition-state theory, at kT/h over the highest in free energy of the top and the two sides, with no tunnelling, diffusion or count of equivalent paths. Where two fragments meet, a constant is per site, and is to be multiplied by both coverages. The adsorbate's atoms vibrate harmonically on a rigid slab, with imaginary modes and those under 50 cm⁻¹ raised to that, which understates the entropy of what is loosely bound. They leave out the layer's own vibrations and the entropy of its arrangements. The products apart have no energy here, so no rise to them is counted.", "°C": [200, 300, 400], "forward": {"rev-vdW-DF2_zero_point_change_to_the_top_eV": -0.16, "rev-vdW-DF2_prefactor_over_the_top_at_300_°C_per_s": "4.4e+11", "log10_rate_constant_per_s": {"rev-vdW-DF2": [9.9, 10.3, 10.5], "r²SCAN+rVV10": [11.1, 11.2, 11.3], "optB88-vdW": [8.4, 9.0, 9.4], "RPBE": [2.2, 3.9, 5.1], "range": [8.9, 7.3, 6.2], "range_without_RPBE": [2.7, 2.2, 1.9]}}, "from_the_gas": {"about": "Of an ideal gas that is trapped at every collision, and then either leaves or takes this step, on 15 sites a nm². It assumes a free way to where the path begins, which may be a ready hole in the layer, so the real chance may be orders of magnitude lower.", "collisions_per_site_and_s_at_10_Pa": [6000.0, 5400.0, 5000.0], "log10_chance_per_collision_if_the_way_in_is_free": {"rev-vdW-DF2": [-0.6, -1.3, -1.8], "r²SCAN+rVV10": [0.0, -0.1, -0.3], "optB88-vdW": [-0.1, -0.6, -1.2], "RPBE": [-21.9, -18.9, -16.8], "range": [21.9, 18.8, 16.5], "range_without_RPBE": [0.6, 1.2, 1.5]}}}, "in_rev-vdW-DF2": {"apart": {"Co(CH2CHCH2)(CO)3*": "it lies clear of the slab"}, "along_the_path": {"before": {"eV_against_the_top_on_the_structures_mesh": -0.21, "parting_C2–H4_Å": 1.17, "bonded": "Co to 1 Si; C to 1 Co and 1 Si; H to 1 Co"}, "top": {"eV_against_the_top_on_the_structures_mesh": 0.0, "parting_C2–H4_Å": 1.6, "bonded": "Co to 1 Si; C to 1 Co and 1 Si; H to 1 Co"}, "after": {"eV_against_the_top_on_the_structures_mesh": -0.09, "parting_C2–H4_Å": 2.1, "bonded": "Co to 1 Si; C to 1 Co and 1 Si; H to 1 Co and 1 Si"}}, "at_the_top": {"bonds_to_the_slab_Å": {"Co1–Si(s)": [2.68], "C2–Si(s)": [1.87], "C2–Co(s)": [2.14], "H4–Co(s)": [1.54]}, "own_bonds_Å": {"Co1–C5": 2.19, "C2–C5": 1.47, "Co1–C7": 2.15, "C5–C7": 1.39, "Co1–C10": 1.76, "C10–O11": 1.16, "Co1–C12": 1.77, "C12–O13": 1.16, "Co1–C14": 1.75, "C14–O15": 1.17}, "bader_charge_e": -1.3, "bader_charges_e": {"Co1": 0.53, "C2": -0.77, "C5": -0.1, "C7": -0.11, "C10": 0.94, "O11": -1.13, "C12": 0.85, "O13": -1.16, "C14": 0.82, "O15": -1.17}, "work_function_eV": {"the_layer_alone": 3.52, "with_it": 3.93}, "wavenumbers_cm-1": "764i 43 45 48 60 68 92 100 108 126 135 249 277 321 360 374 401 419 459 480 506 534 545 563 584 599 654 758 902 909 953 998 1108 1189 1240 1384 1484 1782 1893 1926 1998 2947 2991 3024 3104", "to_the_nearest_spectators_Å": ["O15–H(l) 2.66", "C5–H(l) 2.68", "O15–H(l) 3.07"], "structure_Å": "Co1 0.00 0.00 2.85; C2 2.60 -0.93 1.34; H3 3.39 -0.44 1.94; H4 2.27 0.56 0.87; C5 1.48 -1.45 2.14; H6 0.84 -2.19 1.64; C7 1.45 -1.44 3.54; H8 2.25 -0.95 4.10; H9 0.88 -2.19 4.09; C10 -0.23 0.26 4.57; O11 -0.39 0.44 5.70; C12 0.65 1.63 2.60; O13 0.95 2.75 2.64; C14 -1.64 -0.58 2.63; O15 -2.77 -0.84 2.67; Si(s) -0.21 -0.06 0.18; Co(s) 2.07 -0.04 -0.53; Si(s) 3.26 -1.98 -0.05; H(l) -4.60 -2.78 2.76; H(l) 3.27 -3.34 2.79; H(l) -2.30 -3.68 1.61"}}, "notes": ["The two faces' tops are bound in unlike ways, so their difference includes a change of path.", "Where a top lies below the reactants or the products, the barrier is only the rise to the higher of those.", "In RPBE the reactant lies above the free molecule at this structure, so barriers and rates from that state mean little there."], "doubts": ["The barrier to getting through the layer from the gas has no estimate here, and may be what limits this step."], "run_times": ["a search for a fragment's layers with the learned potential PET-MAD (234 atoms): 5,157 s on 16 vCPUs (AMD EPYC).", "anneals by molecular dynamics, and relaxations with a learned potential, and not DFT (180 atoms): 103 s on one shared H100.", "relaxations with a learned potential, and not DFT (180 atoms): 1 s on one shared H100.", "rev-vdW-DF2 relaxation of a slab in our DFT code, 4 runs (180 atoms): 101 to 228 s each on 16 vCPUs (AMD EPYC, Intel Xeon).", "rev-vdW-DF2 single point on a slab in our DFT code, with a search for lower electronic states, 4 runs (180 to 195 atoms): 62 to 1,088 s each on 16 vCPUs (AMD EPYC, Intel Xeon).", "a search for a fragment's poses with the learned potential PET-MAD (159 atoms): 2,189 s on 16 vCPUs (AMD EPYC).", "a search for a step's saddles with the learned potential PET-MAD, 2 runs (159 to 195 atoms): 4,545 to 4,575 s each on 16 vCPUs (AMD EPYC, Intel Xeon).", "a search for a fragment's poses among spectators with the learned potential PET-MAD (195 atoms): 994 s on 16 vCPUs (Intel Xeon).", "rev-vdW-DF2 search for a saddle and its ends in our DFT code, with the learned potential PET-MAD choosing the steps (195 atoms): 1,324 s on 16 vCPUs (AMD EPYC).", "r²SCAN+rVV10 single point on a slab in our DFT code, with a search for lower electronic states, 2 runs (180 to 195 atoms): 347 to 695 s each on 16 vCPUs (AMD EPYC, Intel Xeon).", "optB88-vdW single point on a slab in our DFT code, with a search for lower electronic states, 2 runs (180 to 195 atoms): 223 to 307 s each on 16 vCPUs (Intel Xeon).", "RPBE single point on a slab in our DFT code, with a search for lower electronic states, 2 runs (180 to 195 atoms): 82 to 103 s each on 16 vCPUs (AMD EPYC).", "rev-vdW-DF2 force constants of an adsorbate by finite differences in our DFT code, 3 runs (195 atoms): 1,340 to 4,700 s each on 16 vCPUs (Intel Xeon)."]}